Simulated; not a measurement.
{"material": "amorphous SiO₂/largely crystalline HfO₂ with an oxide layer of 50% Mg and 50% Sc, at 10.9×10¹⁴ cations/cm²", "family": "thinner and thicker dipole layers between amorphous silica and largely crystalline hafnia", "design": {"dopant": "Sc", "codopant": "Mg", "share": 50, "cations": 12}, "added_cations_1e14_per_cm2": {"Mg": 5.44, "Sc": 5.44}, "method": "Learned potentials made this structure. NEP89 quenched the two films, and PET-MAD relaxed them, and then, with every mass set to 25 u, melted the middle of the stack at 5000 K, held it at 3200 K for 4.5 ps, cooled it to 1400 K in 9 ps and then to 100 K, and relaxed it. r²SCAN at 500 eV (PAW, Γ point, dipole correction) then relaxed it for up to 12 steps, towards 0.12 eV/Å. Atoms tagged 0 stayed where the potentials put them, and those tagged 2 moved as one body. The undoped stacks' and crystalline oxides' values were calculated beforehand in the DFT code, with the same PAW files. A threshold shift is the vacuum step of a blank, which is the same stack with a layer of HfO₂, less this stack's. The blank's layer has as many cations as this one. What HSE06 adds to the blank is taken from a blank with eight. No cell was tested for whether bonds still join the silica to the hafnia.", "check_against_measurements": "At this dose the method failed its check. With La, Al and Y, mean shifts from the blank were 0.37 V off, where predicting no shift gives 0.29, though the three came out in the measured order. From the stack with no layer, which wasn't the check's zero, they were 0.20 V off. The measured values were interpolated or scaled from other doses, and the other elements and quantities are unchecked at this one. Measured with Mg alone, in other stacks: −0.2 V (Ritzenthaler et al., ICICDT 2015) and −0.5 V (Sato et al., VLSI Symposium 2008), both at unknown doses. Measured with Sc alone, in other stacks: −0.05 V for a whole film of its oxide, with fixed charge taken out (Adachi et al., ECS Transactions 11(4), 157, 2007).", "limits": "There is no silicon channel, gate metal or fixed charge, and the layer was put at the interface by hand. The potentials have no explicit long-range electrostatics. PET-MAD's energies favour large dipoles more than r²SCAN's do, so it probably exaggerates differences between layers. The slab's free faces can set its gap. The melt's height is fixed by an assumed volume for each oxide, which the added thickness mostly repeats.", "note": "This is one small glass. Its step scatters from glass to glass by 0.6 to 1.2 V, depending on the layer, so only the mean of many is a prediction. A state's shares are as the DFT code divides it among the atoms, and another division would give other shares.", "zero_of_the_shifts": "The blank only adds HfO₂ to HfO₂, which should shift nothing, yet its vacuum step lies 0.41 ± 0.05 V from that of the stack with no layer, for an unknown cause. So the zero of these shifts is unsure by about that much, and those from the blank were mostly more negative than the measured ones.", "threshold_shift_of_all_cells_V": {"mean": -0.558, "standard_error": 0.078, "cells": 127, "mean_from_the_stack_with_no_layer": -0.146}, "r2SCAN": {"vacuum_step_hafnia_less_silica_eV": -0.498, "slab_gap_eV": 4.229, "highest_filled_state_shares": {"O": 0.95, "Si": 0.0, "Hf": 0.04, "Mg": 0.0, "Sc": 0.0}, "lowest_empty_state_shares": {"O": 0.57, "Si": 0.07, "Hf": 0.14, "Mg": 0.1, "Sc": 0.13}, "threshold_shift_V": -1.051, "largest_force_left_eV_per_angstrom": 0.092, "dopants": {"Mg": {"effective_coordination_number": 3.94, "oxygen_bond_angstrom": 2.004, "share_of_its_oxygens_on_Si": 0.55, "share_of_its_oxygens_on_Hf": 0.41}, "Sc": {"effective_coordination_number": 4.32, "oxygen_bond_angstrom": 2.026, "share_of_its_oxygens_on_Si": 0.57, "share_of_its_oxygens_on_Hf": 0.24}}, "Si_O_Si_bridges": 39, "oxygens_on_one_Si": 18, "O_O_bonds": 0}, "structure_from_the_learned_potentials": {"cell_angstrom": [10.5, 10.5, 30.0], "elements": "O Si O Si O O O Si O O Si Si O O Si Si O Si O Si O O O O O O Si O O Si Si O Si O O O O O O O O O Si O Si Si Si Si O O O O O O O O Si Si O O O O Si Si O O Si O O O O Si O O Hf O Hf O O O O O O O Hf Hf O Hf O O O O O O O O O O O Hf O Hf O O O Hf Hf O Hf O Hf O O O O Hf O O O O O Hf Hf Hf O Hf O Hf O O O O O Hf Hf O Hf Hf Hf O Hf O Hf O Mg O Sc O Sc O Mg O O Sc O O O O Mg Sc O O O O Mg Sc Sc Mg O O Mg", "tags": "100110101110011100010110001110011100100000011001011110001000101100111110121121111111111222122111222222212111222122212121222111112221211222211122111111111111111111111111111", "positions_angstrom": [[7.815, 2.63, 12.002], [8.084, 5.656, 6.891], [2.458, 1.23, 8.088], [2.171, 10.039, 12.15], [4.206, 6.546, 10.325], [4.621, 7.228, 5.796], [2.315, 2.961, 10.182], [8.967, 0.831, 7.476], [4.378, 5.077, 14.827], [6.786, 8.625, 11.167], [4.702, 0.646, 13.392], [7.81, 8.662, 7.093], [7.625, 8.585, 8.726], [8.485, 6.788, 10.866], [3.218, 7.387, 11.46], [6.882, 9.531, 9.841], [8.011, 5.58, 8.52], [2.859, 3.557, 6.058], [8.404, 7.239, 6.564], [8.328, 8.19, 11.642], [5.014, 1.647, 7.534], [1.827, 5.93, 14.127], [9.344, 4.75, 13.051], [6.356, 9.006, 6.461], [0.539, 3.223, 8.256], [4.599, 8.04, 8.26], [6.849, 1.585, 11.234], [8.998, 4.376, 10.506], [1.603, 9.392, 13.464], [5.016, 5.669, 6.21], [3.93, 6.607, 8.686], [7.631, 0.383, 10.463], [1.212, 7.378, 9.497], [4.397, 3.819, 12.282], [9.648, 1.973, 6.527], [4.716, 5.544, 7.788], [1.056, 0.227, 11.117], [10.43, 6.488, 9.244], [6.643, 5.344, 6.126], [5.637, 10.237, 9.049], [2.336, 6.854, 8.444], [2.965, 3.714, 7.67], [6.07, 1.26, 8.681], [6.936, 5.06, 12.382], [3.368, 6.208, 14.31], [10.417, 3.417, 6.737], [4.815, 8.59, 6.73], [2.964, 1.311, 17.109], [9.85, 0.458, 8.77], [6.949, 10.396, 18.762], [9.849, 2.919, 15.251], [4.692, 1.905, 14.371], [1.736, 6.953, 11.003], [3.967, 4.629, 5.463], [7.546, 1.38, 8.034], [0.984, 8.976, 9.335], [8.302, 2.973, 15.786], [3.644, 0.997, 6.945], [3.87, 9.921, 6.515], [9.304, 4.615, 6.506], [5.866, 0.907, 12.289], [1.226, 3.705, 5.755], [9.04, 5.81, 9.742], [8.289, 4.202, 11.965], [8.76, 9.914, 6.688], [3.258, 1.998, 5.699], [10.489, 10.058, 10.028], [3.231, 8.985, 11.385], [6.005, 2.251, 9.986], [9.444, 9.201, 10.967], [3.245, 0.788, 12.49], [2.073, 2.758, 8.622], [10.034, 5.226, 18.644], [3.236, 9.134, 22.715], [1.378, 3.946, 18.511], [8.513, 7.773, 20.894], [1.483, 8.02, 23.0], [1.466, 7.78, 20.724], [3.324, 8.023, 18.84], [3.786, 5.449, 18.52], [4.862, 0.06, 20.25], [8.469, 5.259, 20.614], [5.001, 2.496, 20.876], [7.28, 4.073, 14.964], [3.092, 1.307, 20.391], [3.319, 6.455, 20.312], [7.569, 1.579, 15.963], [10.234, 0.107, 24.103], [8.483, 4.204, 24.529], [4.982, 4.204, 24.537], [6.864, 7.843, 18.924], [8.485, 1.398, 24.478], [1.486, 9.458, 24.527], [5.038, 7.764, 20.79], [6.68, 2.575, 18.924], [1.583, 5.295, 20.177], [10.233, 9.134, 22.714], [8.482, 9.456, 24.529], [4.983, 6.647, 24.48], [3.235, 5.354, 24.105], [10.231, 1.357, 22.518], [3.236, 0.103, 24.106], [1.481, 6.648, 24.472], [8.455, 2.51, 20.828], [1.48, 1.4, 24.476], [10.288, 1.222, 20.402], [10.278, 6.37, 20.381], [1.865, 2.556, 17.01], [6.734, 0.105, 24.105], [3.236, 3.884, 22.714], [8.482, 2.769, 23.003], [1.405, 2.445, 20.952], [6.73, 3.885, 22.716], [3.235, 1.357, 22.523], [4.984, 9.455, 24.532], [4.965, 3.838, 19.228], [6.728, 6.608, 22.523], [8.487, 0.019, 20.792], [6.731, 9.136, 22.713], [3.1, 3.002, 19.241], [10.233, 6.606, 22.519], [8.482, 8.02, 23.003], [6.732, 5.353, 24.107], [1.388, 9.115, 19.003], [5.008, 5.203, 20.725], [8.516, 9.154, 19.372], [6.646, 5.128, 18.69], [5.184, 9.032, 18.998], [1.486, 4.206, 24.529], [3.235, 6.607, 22.522], [4.987, 1.398, 24.482], [3.933, 6.722, 12.768], [8.485, 6.645, 24.473], [8.475, 3.806, 19.155], [6.74, 6.394, 20.394], [10.235, 3.882, 22.714], [4.984, 8.017, 23.004], [1.485, 2.768, 23.002], [10.235, 5.354, 24.102], [1.394, 8.198, 16.987], [6.716, 1.192, 20.412], [10.108, 7.772, 18.853], [4.983, 2.767, 23.006], [6.732, 1.359, 22.522], [6.979, 5.301, 16.717], [4.478, 1.851, 17.268], [2.714, 2.827, 12.103], [2.409, 0.472, 15.805], [5.483, 8.413, 15.389], [5.265, 9.442, 17.011], [1.11, 1.932, 15.235], [4.863, 9.703, 14.034], [10.244, 2.693, 18.941], [5.456, 3.65, 14.016], [1.526, 5.337, 17.016], [3.592, 7.476, 15.381], [8.319, 3.884, 17.145], [1.508, 10.462, 20.583], [2.153, 9.096, 15.307], [0.025, 6.6, 17.074], [6.738, 6.859, 15.529], [8.338, 7.935, 13.201], [10.162, 10.291, 18.822], [2.682, 0.319, 18.435], [6.191, 0.958, 17.13], [0.349, 4.596, 14.362], [8.089, 6.197, 14.146], [2.958, 6.736, 17.214], [9.603, 6.046, 15.429], [1.523, 3.072, 13.652], [5.215, 5.389, 11.604]]}, "structure_after_r2SCAN": {"cell_angstrom": [10.5, 10.5, 30.0], "elements": "O Si O Si O O O Si O O Si Si O O Si Si O Si O Si O O O O O O Si O O Si Si O Si O O O O O O O O O Si O Si Si Si Si O O O O O O O O Si Si O O O O Si Si O O Si O O O O Si O O Hf O Hf O O O O O O O Hf Hf O Hf O O O O O O O O O O O Hf O Hf O O O Hf Hf O Hf O Hf O O O O Hf O O O O O Hf Hf Hf O Hf O Hf O O O O O Hf Hf O Hf Hf Hf O Hf O Hf O Mg O Sc O Sc O Mg O O Sc O O O O Mg Sc O O O O Mg Sc Sc Mg O O Mg", "tags": "100110101110011100010110001110011100100000011001011110001000101100111110121121111111111222122111222222212111222122212121222111112221211222211122111111111111111111111111111", "positions_angstrom": [[7.834, 2.615, 11.988], [8.084, 5.656, 6.891], [2.458, 1.23, 8.088], [2.182, 10.028, 12.092], [4.202, 6.544, 10.316], [4.621, 7.228, 5.796], [2.312, 2.965, 10.176], [8.967, 0.831, 7.476], [4.375, 5.068, 14.784], [6.786, 8.604, 11.151], [4.669, 0.638, 13.348], [7.81, 8.662, 7.093], [7.625, 8.585, 8.726], [8.495, 6.776, 10.874], [3.223, 7.399, 11.445], [6.88, 9.527, 9.84], [8.011, 5.58, 8.52], [2.859, 3.557, 6.058], [8.404, 7.239, 6.564], [8.334, 8.187, 11.629], [5.014, 1.647, 7.534], [1.826, 5.893, 14.034], [9.335, 4.749, 13.022], [6.356, 9.006, 6.461], [0.539, 3.223, 8.256], [4.599, 8.04, 8.26], [6.852, 1.586, 11.228], [9.015, 4.361, 10.482], [1.627, 9.339, 13.389], [5.016, 5.669, 6.21], [3.93, 6.607, 8.686], [7.628, 0.374, 10.468], [1.212, 7.379, 9.496], [4.359, 3.821, 12.26], [9.648, 1.973, 6.527], [4.716, 5.544, 7.788], [1.05, 0.235, 11.097], [10.43, 6.488, 9.244], [6.643, 5.344, 6.126], [5.637, 10.237, 9.049], [2.336, 6.854, 8.444], [2.965, 3.714, 7.67], [6.07, 1.26, 8.681], [6.927, 5.04, 12.312], [3.356, 6.19, 14.266], [10.417, 3.417, 6.737], [4.815, 8.59, 6.73], [2.873, 1.33, 17.03], [9.85, 0.458, 8.77], [6.819, 10.445, 18.668], [9.776, 2.918, 15.199], [4.628, 1.883, 14.34], [1.738, 6.96, 11.001], [3.967, 4.629, 5.463], [7.546, 1.38, 8.034], [0.984, 8.976, 9.335], [8.228, 2.986, 15.708], [3.644, 0.997, 6.945], [3.87, 9.921, 6.515], [9.304, 4.615, 6.506], [5.856, 0.93, 12.278], [1.226, 3.705, 5.755], [9.044, 5.805, 9.742], [8.292, 4.19, 11.936], [8.76, 9.914, 6.688], [3.258, 1.998, 5.699], [10.487, 10.058, 10.019], [3.247, 8.994, 11.31], [6.015, 2.255, 9.98], [9.439, 9.196, 10.942], [3.234, 0.784, 12.435], [2.073, 2.758, 8.622], [9.924, 5.259, 18.559], [3.118, 9.18, 22.613], [1.255, 3.958, 18.438], [8.399, 7.821, 20.786], [1.366, 8.066, 22.899], [1.344, 7.828, 20.637], [3.204, 8.069, 18.767], [3.702, 5.513, 18.441], [4.748, 0.111, 20.174], [8.351, 5.305, 20.523], [4.894, 2.548, 20.776], [7.244, 4.095, 14.863], [2.984, 1.358, 20.299], [3.211, 6.498, 20.229], [7.461, 1.604, 15.851], [10.117, 0.153, 24.002], [8.365, 4.251, 24.428], [4.864, 4.25, 24.435], [6.739, 7.896, 18.827], [8.368, 1.445, 24.376], [1.368, 9.505, 24.425], [4.927, 7.816, 20.689], [6.569, 2.622, 18.827], [1.472, 5.353, 20.066], [10.116, 9.181, 22.612], [8.365, 9.503, 24.427], [4.866, 6.694, 24.378], [3.118, 5.4, 24.004], [10.113, 1.404, 22.417], [3.118, 0.15, 24.004], [1.363, 6.695, 24.37], [8.34, 2.552, 20.73], [1.362, 1.446, 24.374], [10.174, 1.253, 20.307], [10.157, 6.418, 20.29], [1.756, 2.559, 16.945], [6.616, 0.151, 24.004], [3.119, 3.931, 22.613], [8.364, 2.815, 22.902], [1.284, 2.5, 20.836], [6.612, 3.932, 22.614], [3.118, 1.404, 22.422], [4.867, 9.502, 24.431], [4.858, 3.891, 19.146], [6.611, 6.654, 22.422], [8.365, 0.057, 20.69], [6.614, 9.182, 22.612], [2.998, 3.06, 19.156], [10.116, 6.653, 22.417], [8.365, 8.066, 22.901], [6.615, 5.4, 24.006], [1.278, 9.15, 18.926], [4.901, 5.25, 20.647], [8.396, 9.205, 19.268], [6.544, 5.18, 18.597], [5.054, 9.083, 18.921], [1.369, 4.253, 24.427], [3.117, 6.654, 22.42], [4.87, 1.445, 24.38], [3.946, 6.735, 12.747], [8.368, 6.692, 24.371], [8.364, 3.842, 19.074], [6.629, 6.446, 20.298], [10.117, 3.929, 22.612], [4.866, 8.064, 22.903], [1.368, 2.815, 22.9], [10.117, 5.401, 24.001], [1.314, 8.213, 16.906], [6.599, 1.242, 20.315], [10.0, 7.814, 18.758], [4.865, 2.814, 22.904], [6.615, 1.406, 22.42], [6.9, 5.326, 16.634], [4.378, 1.882, 17.198], [2.675, 2.822, 12.108], [2.333, 0.481, 15.727], [5.426, 8.41, 15.327], [5.146, 9.455, 16.915], [1.009, 1.915, 15.178], [4.82, 9.68, 13.948], [10.121, 2.717, 18.847], [5.424, 3.611, 13.968], [1.426, 5.345, 16.928], [3.545, 7.459, 15.333], [8.221, 3.898, 17.061], [1.401, 10.509, 20.491], [2.111, 9.096, 15.254], [-0.066, 6.629, 17.012], [6.699, 6.875, 15.45], [8.352, 7.954, 13.187], [10.054, 10.331, 18.733], [2.596, 0.342, 18.354], [6.092, 1.003, 17.045], [0.324, 4.603, 14.363], [8.056, 6.194, 14.084], [2.853, 6.766, 17.152], [9.55, 6.033, 15.366], [1.463, 3.054, 13.626], [5.2, 5.371, 11.576]]}, "run_times": ["melt and quench of 2 cells with the learned potential PET-MAD, 64 runs (171 atoms): 2,186 to 6,576 s each on 4 vCPUs (AMD EPYC, Intel Xeon).", "r²SCAN relaxation, 127 runs (171 atoms): 106 to 808 s each on 16 vCPUs (AMD EPYC, Intel Xeon).", "HSE06 single point, 4 runs (171 atoms): 643 to 748 s each on 16 vCPUs (AMD EPYC)."]}